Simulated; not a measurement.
{"formula": "Ti2Ge3Si", "space_group": "C222_1", "property": "phonon spectrum", "method": {"name": "harmonic phonons by finite displacements in r²SCAN", "program": "The DFT code for the forces and phonopy 4.13 for the interpolation, with our own scripts for the force constants and sums", "known_error": "In our tests on crystals that r²SCAN makes metals without moments, the entropy at 298 K was typically 2% from the measured one and at worst 13% too low (13 crystals), the highest optical frequency at Γ, without any longitudinal shift, typically 4% and at worst 14% (14), and the zone's boundary wasn't tested."}, "notes": ["The force constants are from frozen waves at 12 distinct wavevectors, on a superlattice that is at least 17 Å across.", "The k-mesh stands for a supercell 45 Å across, and not the 48 or more that we aim at in a metal, to keep within our limits on one calculation's memory and time.", "The electrons are smeared by 0.15 eV, which weakens any anomaly that comes from the Fermi surface.", "The sums over the modes are given whether or not the crystal survives to each temperature, and leave out anharmonicity, thermal expansion and the electrons' part.", "The k-points can move a metal's low modes far: in our tests a denser mesh raised one by half in one metal, and made a large imaginary one real in another.", "An instability that the Fermi surface causes between the calculated wavevectors could be missed, as could a weak one to a uniform strain.", "The Debye temperature is that of a Debye spectrum with the same mean frequency, and can lie far from the usual one, which rests on the sound waves.", "The dispersion's lines are in the reciprocal axes of the conventional cell, and run from Γ up to the wave that doubles the primitive cell. A point with * is interpolated, which is least sure for the lowest branches, and can make a real mode imaginary.", "Wavevectors q are in the reciprocal axes of the conventional cell. After ≡ comes the shortest equivalent one."], "values": {"has_imaginary_modes": false, "highest_frequency_cm-1": 361, "optical_frequencies_at_gamma_cm-1": [89, 96, 113, 130, 132, 139, 142, 154, 159, 163, 164, 177, 178, 192, 202, 209, 217, 220, 222, 248, 250, 253, 255, 255, 264, 265, 281, 285, 287, 293, 317, 344, 360], "frequencies_at_zone_boundary_cm-1": {"q = (0, 0, 1/2)": [59, 59, 70, 70, 117, 117, 135, 135, 144, 144, 155, 155, 159, 159, 176, 176, 184, 184, 209, 209, 214, 214, 228, 228, 250, 250, 264, 264, 274, 274, 292, 292, 310, 310, 355, 355], "q = (1, 0, 0) ≡ (0, 1, 0)": [95, 96, 119, 121, 126, 127, 132, 133, 134, 145, 151, 153, 165, 171, 178, 184, 200, 205, 210, 214, 225, 234, 243, 243, 247, 248, 255, 263, 268, 275, 283, 290, 295, 322, 339, 361], "q = (1/2, 1/2, 1/2)": [98, 98, 124, 124, 129, 129, 137, 137, 143, 143, 154, 154, 168, 168, 184, 184, 195, 195, 215, 215, 234, 234, 254, 254, 261, 261, 267, 267, 274, 274, 290, 290, 311, 311, 351, 351], "q = (1/2, 1/2, 0)": [105, 105, 111, 120, 123, 126, 132, 143, 145, 153, 160, 165, 169, 172, 179, 182, 195, 200, 208, 212, 213, 234, 244, 245, 253, 257, 265, 272, 281, 281, 288, 304, 312, 313, 341, 358], "q = (1, 0, 1/2) ≡ (0, 1, 1/2)": [107, 107, 115, 115, 134, 134, 143, 143, 144, 144, 161, 161, 164, 164, 179, 179, 185, 185, 210, 210, 223, 223, 232, 232, 236, 236, 256, 256, 283, 283, 295, 295, 312, 312, 352, 352]}, "dispersion_cm-1": {"(ζ, 0, 0)": {"ζ = 0": [0, 0, 0, 89, 96, 113, 130, 132, 139, 142, 154, 159, 163, 164, 177, 178, 192, 202, 209, 217, 220, 222, 248, 250, 253, 255, 255, 264, 265, 281, 285, 287, 293, 317, 344, 360], "ζ = 1/2*": [98, 106, 108, 117, 120, 122, 130, 142, 148, 149, 154, 157, 170, 171, 177, 187, 194, 206, 207, 212, 214, 230, 239, 239, 249, 250, 264, 269, 280, 283, 287, 305, 312, 313, 341, 357], "ζ = 1": [95, 96, 119, 121, 126, 127, 132, 133, 134, 145, 151, 153, 165, 171, 178, 184, 200, 205, 210, 214, 225, 234, 243, 243, 247, 248, 255, 263, 268, 275, 283, 290, 295, 322, 339, 361]}, "(0, ζ, 0)": {"ζ = 0": [0, 0, 0, 89, 96, 113, 130, 132, 139, 142, 154, 159, 163, 164, 177, 178, 192, 202, 209, 217, 220, 222, 248, 250, 253, 255, 255, 264, 265, 281, 285, 287, 293, 317, 344, 360], "ζ = 1/2*": [62, 68, 110, 111, 115, 116, 130, 138, 138, 142, 149, 163, 164, 170, 173, 179, 196, 200, 209, 214, 222, 237, 244, 249, 251, 257, 258, 262, 264, 280, 283, 288, 292, 320, 341, 360], "ζ = 1": [95, 96, 119, 121, 126, 127, 132, 133, 134, 145, 151, 153, 165, 171, 178, 184, 200, 205, 210, 214, 225, 234, 243, 243, 247, 248, 255, 263, 268, 275, 283, 290, 295, 322, 339, 361]}, "(0, 0, ζ)": {"ζ = 0": [0, 0, 0, 89, 96, 113, 130, 132, 139, 142, 154, 159, 163, 164, 177, 178, 192, 202, 209, 217, 220, 222, 248, 250, 253, 255, 255, 264, 265, 281, 285, 287, 293, 317, 344, 360], "ζ = 1/4*": [31, 37, 69, 79, 92, 119, 126, 130, 145, 148, 155, 159, 162, 164, 171, 182, 185, 203, 204, 210, 213, 218, 238, 241, 250, 250, 263, 264, 265, 281, 289, 291, 299, 316, 348, 359], "ζ = 1/2": [59, 59, 70, 70, 117, 117, 135, 135, 144, 144, 155, 155, 159, 159, 176, 176, 184, 184, 209, 209, 214, 214, 228, 228, 250, 250, 264, 264, 274, 274, 292, 292, 310, 310, 355, 355]}}, "density_of_states": {"bin_width_cm-1": 20, "percent_of_modes": [0, 0, 0, 1, 4, 6, 10, 11, 9, 7, 8, 6, 10, 9, 7, 5, 0, 5, 0]}, "mean_frequency_cm-1": 207, "mean_frequency_by_element_cm-1": {"Ti": 246, "Ge": 164, "Si": 257}, "debye_temperature_of_the_mean_frequency_K": 397, "widest_gap_cm-1": 17, "branch_groups": [{"branches": 34, "range_cm-1": [0, 322], "kinetic_energy_percent": {"Ge": 53, "Ti": 34, "Si": 14}}, {"branches": 2, "range_cm-1": [339, 361], "kinetic_energy_percent": {"Si": 70, "Ti": 26}}], "zero_point_energy_meV_per_atom": 38.5, "vibrational_free_energy_meV_per_atom": {"50 K": 38, "100 K": 36, "200 K": 22, "298 K": -2, "600 K": -118, "1000 K": -330}, "vibrational_entropy_J_per_K_mol_atoms": {"50 K": 1.5, "100 K": 7.3, "200 K": 19.1, "298 K": 27.8, "600 K": 44.4, "1000 K": 57.0}, "isochoric_heat_capacity_J_per_K_mol_atoms": {"50 K": 4.2, "100 K": 13.0, "200 K": 20.6, "298 K": 22.8, "600 K": 24.4, "1000 K": 24.7}, "isochoric_specific_heat_at_298_K_J_per_g_K": 0.4, "mean_on_site_force_constant_N_per_m": {"Ti": 180, "Ge": 128, "Si": 117}, "rms_displacement_along_one_axis_at_298_K_Å": {"Ti": 0.062, "Ge": 0.073, "Si": 0.078}, "rms_displacement_along_one_axis_at_0_K_Å": {"Ti": 0.04, "Ge": 0.04, "Si": 0.051}, "rms_displacement_by_axis_at_298_K_Å": {"Ti": {"a": 0.06, "b": 0.066, "c": 0.059}, "Ge": {"a": 0.074, "b": 0.079, "c": 0.067}, "Si": {"a": 0.079, "b": 0.086, "c": 0.068}}}, "structure": {"cell": {"a": 4.967, "b": 8.526, "c": 8.701}, "sites": [["Ti", "4a", 0.2468, 0, 0], ["Ti", "4b", 0, 0.2484, 0.25], ["Ge", "4b", 0, 0.5824, 0.25], ["Ge", "8c", 0.2443, 0.1661, 0.5032], ["Si", "4b", 0, 0.9156, 0.25]], "relaxed_in": "r²SCAN", "starting_structure": "an ordered model of a disordered alloy, made by putting other elements into a structure from the Materials Project or the Crystallography Open Database and relaxing it with the learned potential PET-OMat"}, "ground_state": {"method": "r²SCAN", "program": "dft", "energy_above_hull_meV_per_atom": 77, "magnetic_order": "none"}, "notes_on_the_results": {"notes": ["The zone's boundary is listed only where a wave doubles the cell. The softest mode there has 70% of its kinetic energy on Ge and 23% on Ti, and moves the atoms mostly along b. Ge moves furthest."]}, "run_times": {"this_property": ["r²SCAN single point (12 atoms, 384 k-points): 66 s on 4 vCPUs (AMD EPYC).", "r²SCAN single point, 171 runs: from 24 s (12 atoms, 384 k-points) to 9.7 min (72 atoms, 64 k-points) on 16 vCPUs, summing to 8.9 h.", "phonopy, phonon spectrum and thermal properties from given force constants (12 atoms): 2 s on 4 vCPUs (AMD EPYC).", "phonopy, phonon density of states from given force constants (12 atoms): 2 s on 4 vCPUs (AMD EPYC).", "phonopy, phonon dispersion from given force constants (12 atoms): 1 s on 4 vCPUs (AMD EPYC).", "Together these used 143 vCPU-hours."]}}